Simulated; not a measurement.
{"material": "amorphous Ge₃₈Ga₁₉Se₄₃", "nominal_atomic_percent": {"Ga": 19.0, "Ge": 38.0, "Se": 43.0}, "how_its_cells_were_made": "A learned potential (a NEP) cooled 6 melts of about 100 atoms (starting temperature 1200 K) at 0.7 K/ps, under 0.3 GPa, and another, PET-MAD, annealed them. VASP, in r²SCAN+rVV10 without spin, then relaxed each glass's atoms and volume at 0 K. The melts were cooled under a load, which was chosen to bring six trial glasses near their measured densities. So fast a quench leaves more disorder than a real glass has, and the composition may really crystallise or unmix.", "cell": "Number 4 of 6. One cell's values scatter about the glass's.", "atoms_in_the_cell": {"Ga": 20, "Ge": 39, "Se": 44}, "structure": {"method": "A learned potential's quench, last relaxed in r²SCAN+rVV10 by our DFT code.", "cubic_cell_side_angstrom": 13.831, "positions_angstrom": {"Ga": [[9.46, 1.47, 9.29], [5.75, 4.14, 0.72], [11.35, 9.51, 4.82], [0.51, 9.13, 9.58], [1.68, 3.48, 10.06], [10.12, 3.88, 1.74], [4.51, 7.43, 6.51], [6.16, 11.34, 6.62], [4.62, 11.21, 3.04], [9.97, 11.11, 0.62], [5.72, 1.05, 5.51], [9.87, 6.77, 0.09], [4.34, 3.83, 7.58], [9.22, 2.59, 5.25], [1.65, 13.61, 9.07], [11.03, 0.76, 2.73], [2.31, 2.31, 4.5], [10.74, 9.35, 9.2], [2.36, 5.38, 13.22], [7.7, 8.94, 7.79]], "Ge": [[11.85, 6.49, 8.18], [2.49, 9.18, 12.75], [11.72, 0.57, 6.51], [6.54, 10.26, 1.78], [0.26, 1.82, 8.93], [6.25, 4.97, 4.15], [0.37, 9.24, 7.19], [0.73, 4.81, 6.7], [13.5, 7.06, 6.33], [13.36, 13.0, 5.26], [13.16, 13.8, 13.62], [4.48, 1.33, 12.9], [3.85, 3.01, 11.2], [1.16, 10.18, 2.69], [2.34, 10.61, 6.56], [1.17, 13.78, 1.56], [4.31, 8.6, 8.75], [13.46, 3.1, 13.1], [12.38, 0.85, 10.52], [0.39, 8.09, 1.45], [4.72, 12.76, 12.12], [2.68, 11.88, 1.71], [13.11, 2.72, 6.81], [8.15, 8.7, 2.91], [8.52, 6.23, 3.79], [5.99, 0.61, 9.27], [4.22, 4.74, 2.62], [3.0, 9.86, 4.33], [0.62, 0.75, 3.77], [12.94, 11.05, 3.76], [8.99, 10.24, 11.0], [4.25, 11.01, 8.16], [8.05, 6.2, 10.11], [11.49, 3.94, 8.3], [2.71, 1.68, 0.81], [2.87, 11.57, 13.15], [3.99, 12.94, 9.74], [6.92, 11.36, 12.49], [0.48, 11.82, 12.55]], "Se": [[1.44, 3.8, 0.99], [6.55, 2.01, 13.79], [6.35, 8.86, 5.78], [11.69, 5.3, 0.56], [2.61, 5.2, 8.45], [12.46, 7.66, 10.24], [0.03, 9.35, 12.97], [10.75, 11.36, 12.24], [9.35, 7.14, 8.0], [4.58, 5.06, 12.33], [10.45, 4.27, 4.14], [5.9, 5.38, 6.6], [9.16, 7.63, 11.81], [1.8, 4.61, 4.6], [9.84, 0.27, 4.88], [11.77, 12.33, 1.94], [9.66, 1.67, 1.06], [8.15, 5.45, 1.34], [9.17, 3.29, 7.63], [1.58, 12.87, 6.58], [5.91, 9.33, 13.47], [0.23, 11.58, 10.12], [0.55, 5.04, 11.61], [2.83, 7.47, 0.63], [10.91, 13.47, 8.66], [7.86, 0.44, 10.75], [1.11, 1.13, 12.11], [6.46, 8.3, 9.86], [4.1, 2.19, 2.81], [2.57, 8.06, 10.51], [7.8, 12.22, 0.93], [7.05, 2.62, 4.18], [8.23, 11.21, 7.89], [5.64, 3.06, 9.52], [10.2, 8.81, 1.46], [12.02, 10.31, 7.11], [6.0, 12.64, 4.52], [2.97, 7.52, 4.74], [12.81, 2.29, 3.05], [10.99, 3.04, 10.56], [3.64, 1.76, 6.54], [7.21, 0.48, 7.27], [12.22, 7.32, 4.36], [9.13, 10.27, 4.48]]}}, "density": {"method": "The volume that VASP's r²SCAN+rVV10 gave after the learned potential's quench.", "known_error": "It was about 4% under the measured density in 32 chalcogenide glasses and films.", "g_per_cm3": 4.83}, "thermal_conductivity": {"method": "Calculated by the harmonic theory of Allen and Feldman, in r²SCAN+rVV10 without spin, by our plane-wave PAW DFT code. That relaxed the cell's atoms again at its volume, to 0.003 eV/Å, and found its force constants by perturbation theory, at 420 eV and Γ. They were interpolated to 4×4×4 wavevectors. The long-ranged forces of the Born charges are left out in this cell, where the filled and empty levels at that k-point, which may be a defect's, lie within 0.5 eV, and the levels there are smeared by 0.05 eV. A mode's diffusivity sums its couplings to the others by the heat flux, and we gave that sum's delta function a Gaussian's standard deviation of 0.46 meV, which is four spacings of the lower half of the modes. The modes have Bose–Einstein statistics, and the structure is frozen at every temperature. Anharmonicity, the long free paths of sound waves, any electrons' heat and a film's interfaces are left out.", "known_error": "It usually reads low, and it failed its check on changes. For about 35 chalcogenide glasses and films at room temperature, it gave a median of about 0.75 of the measured value, and 0.6 to 1.15 for eight in ten. Most bulk selenides read about 0.7, as did Ge₂Sb₂Te₅, the best-measured film, while one laboratory's films and two Te-rich glasses mostly read high. It followed the changes among bulk Ge–Ga–Se glasses, but among like tellurides it did worse than assuming none. Other temperatures are unchecked, and many such glasses soften or crystallise below 600 K.", "at_300_k_w_per_m_k": 0.231, "along_x_y_and_z_at_300_k_w_per_m_k": [0.222, 0.241, 0.231], "by_temperature_w_per_m_k": {"100 K": 0.199, "150 K": 0.217, "200 K": 0.225, "250 K": 0.229, "300 K": 0.231, "400 K": 0.233, "500 K": 0.234, "600 K": 0.235}}, "run_times": ["r²SCAN+rVV10 relaxation, perturbation theory and Allen–Feldman sums in our DFT code (103 atoms): 3,164 s on 16 vCPUs (AMD EPYC)."]}